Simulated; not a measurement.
{"formula": "LiDyW2O8", "space_group": "P2/c", "property": "electric field gradients and quadrupole couplings", "method": {"name": "r²SCAN", "program": "our DFT code", "known_error": "In our tests on 74 crystals, 83 quadrupole couplings of various elements lay typically 10% from the measured ones, and within 25% four times in five, though small ones can be far off."}, "notes": ["The gradients are for atoms at rest. Vzz is the tensor's principal value of largest size. A coupling is the size of eQVzz/h, for the isotope's tabulated quadrupole moment Q (Stone, IAEA, INDC(NDS)-0833, 2021). A site's number counts its element's sites in the structure's order.", "Spin–orbit coupling is left out, which can move the gradients at and beside W. In our tests it moved some heavy elements' by next to nothing, and Bi's in Bi₂Se₃ by over half.", "We haven't compared a gradient at W with measurement, so the known error doesn't cover it.", "Any hyperfine field from the 4f moments of Dy is left out.", "The remaining notes are on the crystal's structure and ground state.", "Dy is calculated as trivalent, with its 4f electrons held in the core, so their moment and levels are left out. Its PAW file is pslibrary's, regenerated with an added f projector that was set by agreement with VASP.", "The gap in r²SCAN is usually too narrow, but the 4f levels that are left out, above all Pr's and Tb's, can really lie inside a wide gap, and make the real one narrower still.", "The ground state's values with spin–orbit coupling are our DFT code's without it, plus the changes that VASP finds in r²SCAN, since our DFT code can't add it with our PAW files that hold 4f electrons in the core."], "caution": "Some of these results are doubtful; see the notes after them.", "values": {"sites": {"Li": {"Vzz_1e21_V_per_m2": 0.112, "asymmetry": 0.73, "Vzz_axis": "along b", "isotope": "7Li", "quadrupole_coupling_size_MHz": 0.108, "highest_NQR_line_MHz": 0.059}, "Dy": {"Vzz_1e21_V_per_m2": null}, "W": {"Vzz_1e21_V_per_m2": -24.9, "asymmetry": 0.92}, "O1": {"Vzz_1e21_V_per_m2": 3.32, "asymmetry": 0.57, "isotope": "17O", "quadrupole_coupling_size_MHz": 2.05, "highest_NQR_line_MHz": 0.583}, "O2": {"Vzz_1e21_V_per_m2": -1.45, "asymmetry": 0.85, "isotope": "17O", "quadrupole_coupling_size_MHz": 0.898, "highest_NQR_line_MHz": 0.243}, "O3": {"Vzz_1e21_V_per_m2": -1.8, "asymmetry": 0.49, "isotope": "17O", "quadrupole_coupling_size_MHz": 1.11, "highest_NQR_line_MHz": 0.32}, "O4": {"Vzz_1e21_V_per_m2": 2.16, "asymmetry": 0.61, "isotope": "17O", "quadrupole_coupling_size_MHz": 1.34, "highest_NQR_line_MHz": 0.378}}}, "structure": {"cell": {"a": 4.983, "b": 5.837, "c": 10.857, "beta": 113.33}, "sites": [["Li", "2e", 0, 0.2567, 0.25], ["Dy", "2f", 0.5, 0.6968, 0.25], ["W", "4g", 0.2659, 0.1817, 0.0185], ["O", "4g", 0.1445, 0.1089, 0.5946], ["O", "4g", 0.2259, 0.3724, 0.1374], ["O", "4g", 0.2893, 0.3711, 0.894], ["O", "4g", 0.3561, 0.0832, 0.3854]], "relaxed_in": "r²SCAN", "starting_structure": "a calculated one from the Materials Project"}, "ground_state": {"method": "r²SCAN", "program": "our DFT code", "energy_above_hull_meV_per_atom": 0, "magnetic_order_without_4f_moments": "none"}, "notes_on_the_results": {"notes": ["In 10²¹ V/m², Vzz comes out as +15.1 (asymmetry 0.74) at Dy. That isn't given as a value, since the 4f electrons are frozen as a round shell, which leaves out their own gradient.", "Where the asymmetry is near 1, Vzz's sign and axis say little."]}, "run_times": {"this_property": ["Our DFT code, r²SCAN single point with electric field gradients (24 atoms, 140 k-points): 14 s on 16 vCPUs (AMD EPYC)."]}}